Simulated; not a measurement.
{"formula": "Ca3Ga3TaSi2O14", "space_group": "P321", "property": "the elastic constants, and the bulk, shear and Young's moduli", "method": {"name": "small strains, starting from the crystal as relaxed in optB88-vdW", "program": "VASP 6.6.1", "run_in": "optB88-vdW", "as_run": ["VASP strained the relaxed crystal, in optB88-vdW."], "in_general": "The cell is strained slightly along each independent direction, its atoms are relaxed, and the elastic constants are read from the stresses, in the ground state's own method and magnetic order. The moduli are Hill's means for a dense polycrystal at 0 K. They say how a perfect crystal gives at first, and nothing of when it yields or breaks. Our DFT code, VASP or ABINIT gives the forces and stresses, and our own scripts fit the constants to them. Outside our DFT code they also relax the atoms, and they correct VASP's stress for its cutoff."}, "notes": ["VASP strained the relaxed crystal, in optB88-vdW."], "values": {"bulk_modulus_in_GPa": 108, "shear_modulus_in_GPa": 37, "Young's_modulus_in_GPa": 100}, "structure": {"cell": {"a": 8.146, "c": 5.004}, "sites": [["Ca", "3e", 0.4234, 0, 0], ["Ga", "3f", 0.7444, 0, 0.5], ["Ta", "1a", 0, 0, 0], ["Si", "2d", "1/3", "2/3", 0.552], ["O", "2d", "1/3", "2/3", 0.2306], ["O", "6g", 0.0836, 0.2259, 0.2356], ["O", "6g", 0.1542, 0.6769, 0.694]], "relaxed_in": "optB88-vdW", "starting_structure": "a measured one from the Crystallography Open Database"}, "notes_on_the_results": {"notes": ["Elastic constants in GPa (atoms relaxed under strains of about 1%, x along a and y in the plane of a and b): C₁₁ = 153, C₁₂ = 75.2, C₁₃ = 77.5, C₃₃ = 216, C₄₄ = 28.3, C₁₄ = −1.0.", "A polycrystal, by Hill's mean: bulk modulus 108 GPa, shear modulus 37.1 GPa, Young's modulus 99.8 GPa, Poisson's ratio 0.35."]}, "run_times": {"this_calculation": ["The learned potential PET-OMat, finite-difference Hessian to precondition DFT's relaxation, 5 runs (23 atoms): 10 to 19 s each on 4 vCPUs (AMD EPYC), summing to 84 s.", "VASP, optB88-vdW relaxation in a fixed cell for the elastic constants, 5 runs (23 atoms, 72 k-points): from 3.1 min to 9.6 min (both of those: 5 steps) on 32 vCPUs (AMD EPYC), summing to 33 min.", "Together these used 18 vCPU-hours."]}}